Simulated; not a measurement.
{"formula": "Eu7Au3", "space_group": "P6_3mc", "property": "orbital make-up of the electronic states", "method": {"name": "r²SCAN, with Löwdin's projections of the states", "program": "our DFT code", "known_error": "In our tests on 61 crystals, our DFT code and VASP agreed within 0.05 eV on a centre and 1 point on a share nine times in ten, but another choice of orbitals often changes a share by 10 to 60% of itself, and typically moves a centre by 0.1 eV, or by 0.3 for an early metal's d and 0.7 for a metal's p."}, "notes": ["Our DFT code projects the states on free atoms' orbitals, made orthogonal by Löwdin's method, and our own script averages over energy, so counts and shares are approximate.", "A shell's centre is the mean energy of the middle 80% of its filled states, over all its element's atoms, and its marks are the means around their 10% and 90% points. Its count includes its share of the bonds, so a formally empty shell has one too.", "Energies are from the Fermi level, and states are counted down to −12 eV, or −17 for Eu 5d. A shell may have gaps between its marks, so its centre is a mean and needn't be a level. Weight in a distant band can pull a mark far out, and the centre too.", "Densities of states are of both spins, and are converged to about 5%, except beside narrow peaks and in dips. Those at the Fermi level are averaged over about 0.1 eV, so beside a steep edge they take in its tail.", "The rest of the states lies in shells that aren't named, such as most elements' outer s, or in no orbital, as between the atoms. Most metals' empty p shells aren't projected on, so their neighbours' counts and shares take in part of that weight.", "The d shell of Eu is wide enough to take in part of the neighbours' states, so its weight in the filled states and at the Fermi level can be too high.", "These states are calculated without spin–orbit coupling, which would split Au 5d and Eu 4f.", "The remaining notes are on the crystal's structure and ground state.", "r²SCAN puts Eu's filled 4f levels too high, which narrows the gap of a compound of divalent Eu or closes it, and its volume can be 5% too small.", "r²SCAN can choose the wrong magnetic order in a metal."], "structure": {"cell": {"a": 10.638, "c": 6.727}, "sites": [["Eu", "2b", "1/3", "2/3", 0], ["Eu", "6c", 0.1264, 0.8736, 0.2036], ["Eu", "6c", 0.4613, 0.5387, 0.4989], ["Au", "6c", 0.1894, 0.8106, 0.7691]], "relaxed_in": "r²SCAN", "starting_structure": "a calculated one from the Materials Project"}, "values": {"filled_shells": {"Eu 5d": {"electrons_per_atom": 1.5, "centre_eV": -1.77, "lower_mark_eV": -4.9, "upper_mark_eV": -0.2}, "Eu 4f": {"electrons_per_atom": 6.9, "centre_eV": -0.56, "lower_mark_eV": -0.7, "upper_mark_eV": -0.4}, "Au 5d": {"electrons_per_atom": 9.6, "centre_eV": -4.95, "lower_mark_eV": -5.1, "upper_mark_eV": -4.8}}, "states_at_the_fermi_level_per_eV_per_atom": 1.09, "mean_states_per_eV_per_atom_in_ranges_from_the_fermi_level": {"−1.5 to 0 eV": 3.8, "−0.3 to 0 eV": 0.92, "0 to 0.3 eV": 1.13, "0 to 1.5 eV": 1.04}, "shares_at_the_fermi_level_percent": {"Eu 5d": 64, "Eu 4f": 19, "Au 5d": 2, "the rest": 15}, "states_at_the_fermi_level_per_eV_per_atom_of_its_element": {"Eu 5d": 0.99, "Eu 4f": 0.3, "Au 5d": 0.062}}, "ground_state": {"method": "r²SCAN", "program": "our DFT code", "energy_above_hull_meV_per_atom": 7, "magnetic_order": "ferromagnetic"}, "notes_on_the_results": {"notes": ["Within 1.5 eV of the Fermi level the density of states, per eV and atom and averaged over about 0.1 eV, is highest (16.46) at −0.55 eV. It stays above half of that from −0.72 to −0.43 eV. Within 1.5 eV of the Fermi level it is lowest (0.40) at the lower end of that range."]}, "run_times": {"this_property": ["Our DFT code, r²SCAN single point with density of states (20 atoms, 96 k-points, 490-point k-mesh for the density of states, spin-polarised): 6.6 min on 16 vCPUs (AMD EPYC)."]}}